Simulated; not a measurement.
{"formula": "Fe3Pa(BO3)4", "space_group": "P1", "property": "relaxed structure and formation energy", "method": {"name": "r²SCAN+U (U = 2.5 eV on Fe)", "program": "dft", "known_error": "On oxides and halides with a U in our tests, it missed measured formation enthalpies by 0.03 eV per atom and volumes by 1% on average."}, "notes": ["A learned potential took the relaxation's first steps, and DFT finished it. No distortion of lower symmetry was looked for, except any that an order of spins or orbitals brings, so the crystal may be unstable against one.", "The values with spin–orbit coupling rest on a further run, with no atom moved and the spins started along c. All the others leave it out. With Pa to Cm we haven't tested the coupling's effect on the formation energy against measurement, and it can differ much between functionals and between programs.", "The hull is built from a list of measured and predicted phases of these elements, in the same method. Most of those were relaxed by a learned potential and then loosely by DFT, which in a few left the potential's cell as it was.", "The energies of the metals with a U, and of O₂, F₂ and Cl₂, each have a shift that is fitted to measured formation enthalpies.", "A label such as Fe1 counts that element's sites, in the structure's order.", "Our list of phases has no other structure of this formula, so none was compared.", "Few compounds of Pa have been made, so a missing competing phase is likelier than usual.", "Protactinium has no stable isotope, so this crystal is radioactive.", "In our tests on oxides, the gap in r²SCAN with a U missed measured ones by 0.5 eV on average, and was about as often too wide as too narrow.", "With spin–orbit coupling a gap in r²SCAN+U is usually too narrow, so it needn't be nearer the real one than the gap without.", "r²SCAN+U can choose the wrong magnetic order, or give one to a crystal that really has none.", "With a U, an order of the d orbitals can distort a crystal far more than it really does."], "caution": "Some of these results are doubtful; see the notes after them.", "structure": {"cell": {"a": 6.081, "b": 6.104, "c": 6.12, "alpha": 98.18, "beta": 104.5, "gamma": 105.97}, "sites": [["Fe", "1a", 0, 0, 0], ["Fe", "1a", 0.0644, 0.4427, 0.4222], ["Fe", "1a", 0.5306, 0.5488, 0.8726], ["Pa", "1a", 0.5621, 0.9636, 0.4623], ["B", "1a", 0.0266, 0.9437, 0.4724], ["B", "1a", 0.0338, 0.4997, 0.9305], ["B", "1a", 0.4818, 0.0428, 0.9265], ["B", "1a", 0.5784, 0.4932, 0.3838], ["O", "1a", 0.0479, 0.3568, 0.083], ["O", "1a", 0.1714, 0.507, 0.7804], ["O", "1a", 0.1867, 0.8297, 0.4437], ["O", "1a", 0.3757, 0.0059, 0.0975], ["O", "1a", 0.4547, 0.5541, 0.5269], ["O", "1a", 0.4771, 0.2077, 0.7945], ["O", "1a", 0.5821, 0.6251, 0.2184], ["O", "1a", 0.6012, 0.8976, 0.8581], ["O", "1a", 0.7003, 0.3399, 0.429], ["O", "1a", 0.8833, 0.633, 0.9301], ["O", "1a", 0.9203, 0.9329, 0.6445], ["O", "1a", 0.9393, 0.0601, 0.3191]], "relaxed_in": "r²SCAN+U (U = 2.5 eV on Fe)", "before_relaxation": {"source": "a calculated one from the Alexandria database", "space_group": "R32", "cell": {"a": 9.667, "c": 7.899}, "sites": [["Fe", "9d", 0.5544, 0, 0], ["Pa", "3a", 0, 0, 0], ["B", "3b", 0, 0, 0.5], ["B", "9e", 0.4505, 0, 0.5], ["O", "9e", 0.5908, 0, 0.5], ["O", "9e", 0.8571, 0, 0.5], ["O", "18f", 0.0224, 0.2067, 0.1693]]}}, "values": {"formation_energy_eV_per_atom": -2.486, "energy_above_hull_meV_per_atom": 73, "band_gap_eV": 0.71, "gap_is_direct": false, "least_direct_gap_eV": 0.76, "density_g_per_cm3": 5.11, "volume_Å3_per_atom": 10.3, "magnetic_order": "ferrimagnetic", "kind_of_order_is_decided_in_this_method": false, "net_moment_μB_per_formula_unit": 3.0, "formation_energy_with_spin_orbit_eV_per_atom": -2.49, "band_gap_with_spin_orbit_eV": 0.53, "dimensions_of_bonding": 3, "is_polar": true, "nearest_neighbours_Å": {"B–O": 1.35, "Fe–O": 1.98, "Pa–O": 2.17}, "neighbours": {"Fe1 and Fe2": "6 O at 2.04 to 2.25 Å", "Fe3": "6 O at 1.98 to 2.07 Å [FeO₆ octahedron, angles 74 to 104°]", "Pa": "9 O at 2.17 to 2.61 Å", "B1, B2, B3 and B4": "3 O at 1.35 to 1.39 Å", "O1, O2 and O10": "1 B at 1.37 to 1.39 Å and 2 Fe at 1.99 to 2.10 Å", "O3, O4, O7, O9 and O11": "1 B at 1.36 to 1.38 Å, 1 Pa at 2.17 to 2.42 Å and 1 Fe at 2.02 to 2.25 Å", "O5, O8 and O12": "1 B at 1.35 to 1.37 Å, 2 Fe at 2.06 to 2.23 Å and 1 Pa at 2.48 to 2.61 Å", "O6": "1 B at 1.38 Å, 1 Fe at 1.98 Å (B–O–Fe 133°) and 1 Pa at 2.59 Å"}, "shortest_distances_of_other_pairs_Å": {"Pa–B": 2.85, "Fe–Fe": 3.21, "Fe–Pa": 3.61}, "lowest_mixture_of_other_formulas": [{"formula": "Fe3B7O14", "space_group": "Cc", "share_of_atoms": 0.4, "formation_energy_eV_per_atom": -2.393, "structure_is_by_analogy": true}, {"formula": "Fe2O(BO3)", "space_group": "P2_1/c", "share_of_atoms": 0.233, "formation_energy_eV_per_atom": -2.018, "structure_is_from": "the Materials Project"}, {"formula": "Fe4B6O13", "space_group": "I-42m", "share_of_atoms": 0.192, "formation_energy_eV_per_atom": -2.291, "structure_is_by_analogy": true}, {"formula": "Pa2O5", "space_group": "R-3m", "share_of_atoms": 0.175, "formation_energy_eV_per_atom": -3.954, "structure_is_from": "our own calculations"}], "energy_above_that_mixture_meV_per_atom": 73}, "notes_on_the_results": {"notes": ["The crystal's relaxation moved far from the starting structure.", "The crystal's relaxation began in space group R32 with 20 atoms in the primitive cell, and didn't keep that symmetry.", "Through their 6 O, Fe1 and Fe3 each share edges with 2 Fe and 1 Pa, and corners with 2 Pa and 6 B. Through its 6 O, Fe2 shares edges with 2 Fe and 2 Pa, and corners with 6 B. Through its 9 O, Pa shares edges with 4 Fe and 3 B, and corners with 4 Fe and 3 B. Through their 3 O, B1, B3 and B4 each share an edge with 1 Pa, and corners with 4 Fe and 1 Pa. Through its 3 O, B2 shares corners with 6 Fe.", "The formation energy is relative to Fe's fitted energy, tetragonal Pa, α-rhombohedral B and O₂'s fitted energy.", "The magnetic order is undecided, since the order that was lowest in rougher runs has no final run on this structure.", "The pattern of the opposed spins is in doubt, since the order that was lowest in rougher runs seems to lack a change of structure by which the ground state gained.", "Against the structure on which the magnetic orders were first compared, the lowest one's relaxation strains the crystal by up to 3.7% and shifts atoms by up to 0.42 Å.", "Occupations of the d shells' natural orbitals, out of 1 for each spin, with U = 2.5 eV on Fe: Fe1, majority 1.00 × 2, 0.99 × 3 and minority 0.96, 0.12, 0.08, 0.03 × 2; Fe3, majority 1.00 × 3, 0.99 × 2 and minority 0.26, 0.22, 0.09 × 2, 0.05; Fe2, majority 1.00 × 2, 0.99 × 3 and minority 0.96, 0.13, 0.07, 0.04, 0.03.", "The electrons with a U may settle in several states, and this is the lowest that a search found in this cell. The orbitals with a U have less symmetry than the starting structure, and the atoms were free to follow.", "The band gap runs from the top of the valence bands at the zone-boundary point k = (0.5, −0.5, 0) in the minority spin to the bottom of the conduction bands at the zone-boundary point k = (0, 0, 0.5) in the other. The least direct gap within one spin lies at a point near k = (−0.57, 0.35, 0.07). Here k is in the reciprocal axes of the conventional cell.", "Spin–orbit coupling changes the gap by at most a third, and on average narrows the direct gaps by under a third of the least one, so the bands are taken not to be inverted by it."]}, "run_times": {"relaxation_and_ground_state": ["The learned potential PET-OMat, first guess at the structure, which DFT may not use (20 atoms): 10 s on 4 vCPUs (Intel Xeon).", "r²SCAN+U single point, 12 runs (20 atoms): from 27 s (100 k-points, light settings) to 5.2 min (48 k-points, spin-polarised) on 4 vCPUs (Intel Xeon), summing to 20 min.", "r²SCAN+U single point, 32 runs (spin-polarised): from 19 s (20 atoms, 96 k-points, light settings) to 11 min (40 atoms, 64 k-points, light settings) on 16 vCPUs, summing to 69 min.", "r²SCAN+U search for the lowest filling of the orbitals, 3 runs (20 atoms, spin-polarised, light settings): from 73 s to 6.9 min (both of those: 18 k-points) on 4 vCPUs (Intel Xeon), summing to 10 min.", "r²SCAN+U relaxation, 9 runs (spin-polarised): from 4.1 min (20 atoms, 100 k-points, 7 steps) to 59 min (40 atoms, 105 k-points, 17 steps) on 16 vCPUs, summing to 3.9 h.", "r²SCAN+U relaxation, stopped by an error (20 atoms, 176 k-points, spin-polarised, 24 steps): 27 min on 16 vCPUs (Intel Xeon).", "r²SCAN+U single point with band energies, 3 runs (20 atoms, spin-polarised): from 73 s (4×4×4 k-mesh, bands at 20 k-points) to 6.3 min (180 k-points, bands at 368 k-points) on 16 vCPUs (Intel Xeon), summing to 9.3 min.", "r²SCAN+U+SOC single point with band energies, 2 runs (20 atoms, 4×4×4 k-mesh): 9.0 min (bands at 20 k-points) and 28 min (with a search for the band edges over many further k-points) on 16 vCPUs (Intel Xeon).", "Together these used 102 vCPU-hours."]}}